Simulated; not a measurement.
{"material": "amorphous SiO₂/largely crystalline HfO₂ with an oxide layer of 50% Ba and 50% La", "family": "dipole layers between amorphous silica and largely crystalline hafnia", "design": {"dopant": "Ba", "codopant": "La", "share": 50}, "added_cations_1e14_per_cm2": {"Ba": 3.63, "La": 3.63}, "method": "Learned potentials made this structure. NEP89 quenched the two films, and PET-MAD relaxed them, and then, with every mass set to 25 u, melted the middle of the stack at 5000 K, held it at 3200 K for 4.5 ps, cooled it to 1400 K in 9 ps and then to 100 K, and relaxed it. r²SCAN at 500 eV (PAW, Γ point, dipole correction) then relaxed it for up to 12 steps, towards 0.12 eV/Å. Atoms tagged 0 stayed where the potentials put them, and those tagged 2 moved as one body. The undoped stacks' and crystalline oxides' values were calculated beforehand in the DFT code, with the same PAW files. A threshold shift is the vacuum step of a blank, which is the same stack with a layer of HfO₂, less this stack's.", "check_against_measurements": "This method missed its check: for six elements, differences between mean shifts were 0.32 V off, where 0.25 was allowed and predicting no change gives 0.44. That supports a large change's direction, and not its size. The other quantities are unchecked. No measured shift was compared for Ba.", "limits": "There is no silicon channel, gate metal or fixed charge, and the layer was put at the interface by hand. The potentials have no explicit long-range electrostatics. PET-MAD's energies favour large dipoles more than r²SCAN's do, so it probably exaggerates differences between layers. The slab's free faces can set its gap. The melt's height is fixed by an assumed volume for each oxide, which the added thickness mostly repeats.", "note": "This is one small glass. Its step scatters from glass to glass by 0.6 to 1.2 V, depending on the layer, so only the mean of many is a prediction. A state's shares are as the DFT code divides it among the atoms, and another division would give other shares.", "zero_of_the_shifts": "The blank only adds HfO₂ to HfO₂, which should shift nothing, yet its vacuum step lies 0.26 ± 0.05 V from that of the stack with no layer, for an unknown cause. So the zero of these shifts is unsure by about that much, and those from the blank were mostly more negative than the measured ones.", "threshold_shift_of_all_cells_V": {"mean": -1.017, "standard_error": 0.071, "cells": 128, "mean_from_the_stack_with_no_layer": -0.752}, "r2SCAN": {"vacuum_step_hafnia_less_silica_eV": -2.294, "slab_gap_eV": 2.743, "highest_filled_state_shares": {"O": 0.95, "Si": 0.02, "Hf": 0.01, "Ba": 0.0, "La": 0.02}, "lowest_empty_state_shares": {"O": 0.38, "Si": 0.0, "Hf": 0.52, "Ba": 0.1, "La": 0.0}, "threshold_shift_V": 1.318, "largest_force_left_eV_per_angstrom": 0.612, "dopants": {"Ba": {"effective_coordination_number": 5.48, "oxygen_bond_angstrom": 2.753, "share_of_its_oxygens_on_Si": 0.42, "share_of_its_oxygens_on_Hf": 0.58}, "La": {"effective_coordination_number": 5.72, "oxygen_bond_angstrom": 2.459, "share_of_its_oxygens_on_Si": 0.57, "share_of_its_oxygens_on_Hf": 0.48}}, "Si_O_Si_bridges": 43, "oxygens_on_one_Si": 10, "O_O_bonds": 0}, "structure_from_the_learned_potentials": {"cell_angstrom": [10.5, 10.5, 30.0], "elements": "O O O O O O Si O Si Si Si O O O O O Si Si Si O O O O O O Si Si Si O O O Si O O O O Si O O O O Si O O O O Si Si O O Si Si O O Si O O O O O Si Si Si Si O O O Si O O O Si O O Hf O O Hf O Hf O O O Hf O Hf O O O O Hf O Hf Hf Hf Hf O O O O O O Hf O O O Hf O Hf O O O O Hf O O Hf Hf O O O Hf O O Hf O Hf O O O Hf Hf O O O Hf Hf O O O O Hf O O O Ba O O Ba La O Ba O Ba O O La O La O La O", "tags": "101110011011010001010010011000100001011110010000100011110011111001010101211122122221221112212111211211222111121122221212211221122111221221112221111111111111111111", "positions_angstrom": [[8.065, 2.7, 9.961], [5.072, 6.774, 6.6], [7.844, 5.694, 9.748], [6.314, 3.02, 14.004], [0.57, 8.501, 12.092], [7.881, 7.636, 6.263], [1.552, 8.604, 6.605], [5.419, 6.381, 10.277], [4.683, 5.039, 9.627], [4.148, 9.952, 6.438], [6.792, 9.63, 11.036], [3.78, 9.962, 12.735], [2.979, 3.093, 6.507], [3.613, 2.176, 12.555], [3.766, 5.393, 8.33], [9.77, 1.144, 8.694], [4.413, 2.364, 6.738], [7.284, 4.172, 10.124], [8.202, 1.289, 9.098], [1.611, 3.587, 11.77], [1.189, 4.68, 8.089], [5.832, 3.13, 6.43], [9.528, 0.176, 12.289], [2.469, 7.542, 7.47], [9.342, 5.638, 5.542], [1.409, 7.31, 11.34], [3.138, 0.762, 11.968], [9.357, 4.074, 5.988], [6.7, 7.83, 8.454], [0.802, 9.751, 7.469], [1.073, 6.858, 9.818], [0.252, 5.694, 8.95], [4.373, 0.968, 5.89], [9.897, 6.681, 7.949], [2.63, 5.498, 6.007], [7.505, 8.102, 10.916], [3.447, 0.871, 8.892], [5.247, 9.118, 10.759], [0.522, 9.905, 10.058], [5.502, 1.034, 15.709], [0.935, 6.016, 12.232], [7.42, 2.819, 6.71], [1.883, 1.278, 8.708], [3.614, 4.582, 13.45], [0.444, 3.66, 5.9], [4.423, 2.023, 8.327], [1.805, 4.212, 6.632], [0.62, 0.262, 8.708], [10.34, 8.796, 15.567], [3.784, 10.035, 8.03], [9.432, 7.019, 6.409], [6.34, 7.835, 6.877], [5.937, 4.09, 9.194], [10.239, 4.737, 10.165], [6.892, 7.02, 9.844], [8.105, 1.504, 15.132], [8.34, 2.939, 5.302], [7.462, 1.465, 7.644], [9.075, 4.721, 17.364], [3.672, 0.69, 10.455], [3.179, 3.725, 12.184], [0.314, 4.561, 11.699], [4.298, 8.551, 11.968], [3.541, 6.37, 7.055], [8.438, 3.956, 7.386], [7.471, 0.076, 9.862], [2.795, 9.296, 5.732], [6.577, 2.185, 15.369], [5.598, 9.187, 6.312], [6.881, 10.407, 12.42], [0.24, 7.899, 5.866], [0.356, 10.08, 11.674], [7.792, 3.017, 22.68], [0.797, 9.79, 18.606], [1.995, 6.383, 20.585], [5.019, 7.551, 16.15], [7.792, 10.018, 22.68], [3.954, 1.264, 23.177], [0.794, 4.818, 20.882], [1.288, 6.513, 24.272], [7.836, 1.266, 24.637], [10.32, 6.515, 22.878], [10.319, 3.014, 22.88], [7.488, 2.695, 20.477], [2.583, 4.763, 24.648], [1.288, 3.013, 24.272], [4.538, 5.015, 17.233], [8.968, 8.243, 21.107], [10.493, 3.411, 15.488], [7.835, 4.765, 24.635], [6.543, 3.012, 24.266], [1.303, 8.234, 20.745], [9.206, 4.764, 23.164], [1.006, 9.981, 16.508], [4.507, 4.715, 19.239], [7.531, 9.989, 20.637], [0.142, 1.263, 24.693], [3.473, 4.816, 21.067], [3.358, 6.633, 19.134], [5.396, 1.262, 24.698], [8.844, 9.918, 19.121], [1.412, 1.218, 20.429], [1.289, 10.012, 24.273], [0.142, 4.764, 24.694], [2.542, 6.517, 22.691], [6.336, 1.017, 20.557], [9.851, 4.929, 19.175], [8.508, 4.754, 20.737], [1.913, 3.139, 20.472], [10.318, 10.013, 22.881], [8.504, 2.371, 18.779], [5.89, 3.586, 19.967], [5.066, 10.013, 22.885], [6.542, 6.512, 24.266], [2.583, 1.266, 24.649], [5.395, 8.262, 24.698], [3.389, 6.825, 17.035], [9.206, 1.264, 23.165], [8.64, 6.893, 18.951], [2.541, 3.018, 22.689], [7.793, 6.517, 22.679], [7.39, 6.737, 20.51], [9.661, 4.059, 12.657], [2.583, 8.266, 24.646], [3.955, 8.263, 23.175], [2.107, 5.855, 16.016], [10.186, 8.287, 19.463], [5.396, 4.763, 24.697], [7.835, 8.265, 24.634], [0.382, 3.154, 19.053], [10.193, 1.11, 19.236], [9.12, 2.726, 16.63], [0.141, 8.262, 24.694], [5.067, 3.013, 22.885], [3.153, 3.183, 18.975], [6.543, 10.012, 24.267], [9.206, 8.263, 23.164], [5.056, 7.769, 13.128], [2.345, 0.461, 15.442], [6.096, 6.063, 19.231], [5.067, 6.512, 22.883], [3.954, 4.763, 23.176], [2.541, 10.019, 22.69], [9.029, 1.212, 21.064], [2.976, 7.756, 11.407], [8.245, 9.102, 14.215], [3.879, 4.328, 10.821], [7.49, 6.281, 14.775], [2.622, 3.266, 15.882], [6.851, 5.758, 16.926], [2.697, 8.793, 16.978], [3.086, 9.868, 19.682], [6.999, 3.283, 16.507], [10.347, 5.892, 14.915], [0.632, 6.496, 18.948], [10.33, 1.129, 17.156], [5.863, 5.461, 13.361], [1.561, 0.568, 12.119], [8.185, 2.224, 12.705], [6.305, 8.436, 20.633], [4.236, 9.67, 15.224], [6.953, 4.172, 11.689]]}, "structure_after_r2SCAN": {"cell_angstrom": [10.5, 10.5, 30.0], "elements": "O O O O O O Si O Si Si Si O O O O O Si Si Si O O O O O O Si Si Si O O O Si O O O O Si O O O O Si O O O O Si Si O O Si Si O O Si O O O O O Si Si Si Si O O O Si O O O Si O O Hf O O Hf O Hf O O O Hf O Hf O O O O Hf O Hf Hf Hf Hf O O O O O O Hf O O O Hf O Hf O O O O Hf O O Hf Hf O O O Hf O O Hf O Hf O O O Hf Hf O O O Hf Hf O O O O Hf O O O Ba O O Ba La O Ba O Ba O O La O La O La O", "tags": "101110011011010001010010011000100001011110010000100011110011111001010101211122122221221112212111211211222111121122221212211221122111221221112221111111111111111111", "positions_angstrom": [[8.051, 2.658, 10.002], [5.072, 6.774, 6.6], [7.791, 5.63, 9.836], [6.189, 2.588, 14.138], [0.573, 8.425, 12.075], [7.881, 7.636, 6.263], [1.552, 8.604, 6.605], [5.375, 6.375, 10.25], [4.664, 5.012, 9.635], [4.148, 9.952, 6.438], [6.786, 9.607, 10.959], [3.818, 9.854, 12.696], [2.979, 3.093, 6.507], [3.56, 2.098, 12.557], [3.766, 5.393, 8.33], [9.77, 1.144, 8.694], [4.413, 2.364, 6.738], [7.24, 4.097, 10.259], [8.202, 1.289, 9.098], [1.556, 3.466, 11.651], [1.189, 4.68, 8.089], [5.832, 3.13, 6.43], [9.544, 0.073, 12.279], [2.469, 7.542, 7.47], [9.342, 5.638, 5.542], [1.416, 7.225, 11.345], [3.162, 0.66, 11.96], [9.357, 4.074, 5.988], [6.7, 7.83, 8.454], [0.802, 9.751, 7.469], [1.085, 6.836, 9.81], [0.252, 5.694, 8.95], [4.373, 0.968, 5.89], [9.897, 6.681, 7.949], [2.63, 5.498, 6.007], [7.503, 8.072, 10.893], [3.447, 0.871, 8.892], [5.243, 9.061, 10.674], [0.555, 9.888, 10.05], [4.902, 0.553, 15.549], [0.941, 5.915, 12.205], [7.42, 2.819, 6.71], [1.883, 1.278, 8.708], [3.437, 4.461, 13.428], [0.444, 3.66, 5.9], [4.423, 2.023, 8.327], [1.805, 4.212, 6.632], [0.62, 0.262, 8.708], [10.228, 7.834, 15.408], [3.784, 10.035, 8.03], [9.432, 7.019, 6.409], [6.34, 7.835, 6.877], [5.914, 4.032, 9.283], [10.208, 4.719, 10.122], [6.868, 6.976, 9.838], [7.595, 0.55, 15.08], [8.34, 2.939, 5.302], [7.462, 1.465, 7.644], [8.997, 3.602, 17.211], [3.685, 0.647, 10.446], [3.099, 3.631, 12.121], [0.294, 4.493, 11.63], [4.328, 8.478, 11.889], [3.541, 6.37, 7.055], [8.438, 3.956, 7.386], [7.482, 0.034, 9.802], [2.795, 9.296, 5.732], [6.199, 1.477, 15.313], [5.598, 9.187, 6.312], [6.879, 10.322, 12.362], [0.24, 7.899, 5.866], [0.38, 10.006, 11.659], [7.559, 1.847, 22.538], [0.561, 8.673, 18.471], [1.778, 5.237, 20.424], [4.686, 6.447, 15.664], [7.558, 8.848, 22.538], [3.72, 0.093, 23.035], [0.597, 3.654, 20.747], [1.055, 5.342, 24.13], [7.603, 0.095, 24.495], [10.087, 5.344, 22.736], [10.086, 1.844, 22.738], [7.24, 1.566, 20.362], [2.35, 3.593, 24.506], [1.055, 1.842, 24.13], [4.357, 4.014, 17.063], [8.758, 7.102, 20.96], [9.756, 2.296, 14.898], [7.602, 3.595, 24.493], [6.31, 1.842, 24.124], [1.078, 7.088, 20.598], [8.972, 3.593, 23.022], [0.857, 8.97, 16.408], [4.295, 3.614, 19.059], [7.312, 8.854, 20.485], [-0.091, 0.093, 24.551], [3.259, 3.678, 20.902], [3.137, 5.544, 18.968], [5.163, 0.092, 24.556], [8.611, 8.787, 18.954], [1.23, 0.078, 20.261], [1.056, 8.842, 24.131], [-0.092, 3.594, 24.552], [2.309, 5.346, 22.549], [6.111, -0.122, 20.397], [9.66, 3.737, 19.077], [8.307, 3.611, 20.64], [1.748, 1.997, 20.288], [10.085, 8.842, 22.739], [8.344, 1.336, 18.713], [5.685, 2.521, 19.877], [4.833, 8.843, 22.743], [6.309, 5.342, 24.124], [2.35, 0.096, 24.507], [5.162, 7.092, 24.556], [3.214, 5.768, 16.82], [8.973, 0.093, 23.023], [8.412, 5.741, 18.806], [2.308, 1.847, 22.547], [7.56, 5.347, 22.537], [7.186, 5.592, 20.381], [9.659, 3.975, 12.59], [2.35, 7.095, 24.504], [3.722, 7.092, 23.033], [1.838, 4.756, 16.009], [9.964, 7.144, 19.324], [5.162, 3.592, 24.555], [7.602, 7.094, 24.492], [0.239, 2.014, 18.898], [9.986, -0.002, 19.098], [8.802, 1.647, 16.465], [-0.092, 7.092, 24.552], [4.833, 1.843, 22.743], [2.99, 2.059, 18.795], [6.31, 8.842, 24.125], [8.973, 7.093, 23.022], [5.092, 7.68, 13.057], [2.138, -0.477, 15.354], [5.863, 4.972, 19.129], [4.834, 5.342, 22.741], [3.72, 3.592, 23.034], [2.308, 8.849, 22.548], [8.815, 0.041, 20.923], [2.987, 7.667, 11.415], [8.36, 8.718, 13.805], [3.826, 4.297, 10.808], [7.422, 5.573, 14.904], [2.502, 2.261, 15.555], [6.763, 4.708, 16.864], [2.596, 7.82, 16.898], [2.881, 8.688, 19.548], [6.753, 2.278, 16.638], [10.076, 5.124, 14.977], [0.398, 5.346, 18.84], [10.103, 0.089, 16.998], [5.64, 5.292, 13.521], [1.589, 0.461, 12.16], [8.253, 2.064, 12.947], [6.098, 7.298, 20.502], [4.085, 8.869, 15.127], [6.911, 4.064, 11.816]]}, "run_times": ["melt and quench of 2 cells with the learned potential PET-MAD, 64 runs (162 atoms): 1,986 to 5,332 s each on 4 vCPUs (AMD EPYC, Intel Xeon).", "r²SCAN relaxation, 128 runs (162 atoms): 138 to 1,000 s each on 16 vCPUs (AMD EPYC, Intel Xeon).", "HSE06 single point, 4 runs (162 atoms): 457 to 751 s each on 16 vCPUs (AMD EPYC)."]}